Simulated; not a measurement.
{"formula": "FeAl3", "space_group": "P4_2/mnm", "property": "surface energy and band edges", "of": {"face": "(0 0 1)", "termination": "Al, with FeAl at 1.49 Å beneath it as cut"}, "method": {"name": "r²SCAN on a slab, with HSE06 for the band edges that are marked so", "program": "dft", "known_error": "In our tests on ten faces, ionisation energies were on average 0.4 eV off in HSE06 and 0.8 in r²SCAN, and up to 1.1 and 1.7 too low (MgO), and seven faces' affinities 0.3 and 0.4 eV off on average, and up to 0.9 and 1.2; the surface energy is untested."}, "notes": ["The slab has no spin, so any moment that Fe would take up at the face is left out.", "The band edges are the crystal's own, and leave out the face's states in the gap.", "The cut parts a slightly buckled plane of atoms, and a face that ends in the whole plane can have very different values.", "The cut breaks 20.6 Al–Al (2.87 Å) and 10.3 Fe–Al (2.35 Å) bonds per nm², for the two new faces together.", "The slab is bare and stoichiometric. A learned potential (PET-OMat) chose its cut and starting positions, from which r²SCAN relaxed it, with its middle held. A reconstruction may have been missed.", "The remaining notes are on the crystal's structure and ground state.", "r²SCAN puts the magnetic metals Cr, Fe and Co too low in energy beside many of their compounds, so one that has been made can seem unstable, most of all where that element is among its competing phases.", "In an intermetallic compound, boride, carbide or silicide of a transition metal, the gap in r²SCAN can be too wide as well as too narrow."], "caution": "Some of these results are doubtful; see the notes after them.", "values": {"surface_energy_J_per_m2": 2.29, "ionisation_energy_eV": 3.75, "electron_affinity_eV": 3.47, "ionisation_energy_hse06_eV": 3.74, "electron_affinity_hse06_eV": 3.08, "empty_surface_states_below_conduction_bottom_eV": 0.29, "tensile_surface_stress_averaged_over_directions_N_per_m": -0.7, "outer_atoms_move_out_from_slab_middle_A": {"Al": -0.2}}, "structure": {"cell": {"a": 6.239, "c": 6.265}, "sites": [["Fe", "4f", 0.1544, 0.1544, 0], ["Al", "4c", 0, 0.5, 0], ["Al", "8j", 0.344, 0.344, 0.2628]], "relaxed_in": "r²SCAN", "starting_structure": "a calculated one from the Alexandria database", "slab": {"atoms": 48, "thickness_A": 18.8, "surface_cell": {"a": 6.24, "b": 6.24, "gamma": 90.0}}}, "ground_state": {"method": "r²SCAN", "program": "dft", "energy_above_hull_meV_per_atom": 19, "magnetic_order": "none"}, "notes_on_the_results": {"notes": ["Another cut of this face, which the learned potential puts about as low or lower, wasn't calculated to the end or failed a check."]}, "run_times": {"this_property": ["The learned potential PET-OMat, first guess at the structure, which DFT may not use (16 atoms): 8 s on 4 vCPUs (AMD EPYC).", "The learned potential PET-OMat, screening and relaxations of candidate slabs, 3 runs (at most 128 atoms): from 89 s (1 face) to 6.2 min (13 faces) on 16 vCPUs, summing to 10 min.", "r²SCAN single point, 21 runs: from 19 s (48 atoms, 9 k-points, cell with vacuum) to 10 min (160 atoms, 35 k-points, cell with vacuum) on 16 vCPUs (Intel Xeon), summing to 54 min.", "r²SCAN single point, 5 runs: from 13 s (16 atoms, 150 k-points) to 36 s (32 atoms, 25 k-points, cell with vacuum) on 4 vCPUs (Intel Xeon), summing to 2.2 min.", "r²SCAN single point, 3 runs (16 atoms): from 16 s (891 k-points) to 3.4 min (882 k-points) on 4 vCPUs (Intel Xeon), summing to 4.6 min.", "r²SCAN single point (48 atoms, 49 k-points, cell with vacuum): 74 s on 16 vCPUs (Intel Xeon).", "r²SCAN single point, 2 runs: 5 s (32 atoms, 504 k-points) and 5 s (96 atoms, 28 k-points, cell with vacuum) on one H100 GPU.", "r²SCAN relaxation in a fixed cell, 4 runs (cell with vacuum): from 35 s (48 atoms, 9 k-points, 7 steps) to 80 s (96 atoms, 15 k-points, 5 steps) on 16 vCPUs (AMD EPYC), summing to 3.7 min.", "r²SCAN relaxation in a fixed cell, 9 runs (cell with vacuum): from 21 s (32 atoms, 16 k-points, 5 steps) to 4.3 min (160 atoms, 15 k-points, 6 steps) on 16 vCPUs (Intel Xeon), summing to 22 min.", "HSE06 single point with band energies (16 atoms, 54 k-points, bands at 3 k-points): 22 s on 16 vCPUs (Intel Xeon).", "r²SCAN single point with band energies, 2 runs (16 atoms, bands at 1 k-point): 11 s (5×5×5 k-mesh) and 13 s (54 k-points) on 4 vCPUs (Intel Xeon).", "r²SCAN single point with band energies, 3 runs (cell with vacuum): from 26 s (48 atoms, 25 k-points, bands at 10 k-points) to 7.5 min (160 atoms, 28 k-points, bands at 14 k-points) on 16 vCPUs (Intel Xeon), summing to 15 min.", "HSE06 single point, 5 runs (cell with vacuum): from 33 s (32 atoms, 9 k-points) to 18 min (96 atoms, 6 k-points) on 16 vCPUs (Intel Xeon), summing to 32 min.", "Together these used 38 vCPU-hours and 9 s of an H100.", "These runs were for 6 cuts of its faces together."]}}